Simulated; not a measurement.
{"formula": "Eu2CuTe4", "space_group": "P-4m2", "property": "magnetic ground state among collinear orders", "method": {"name": "r²SCAN+rVV10", "program": "dft", "known_error": "On compounds whose moments are Eu's in our tests, it told rightly whether a magnet has a net moment or is an antiferromagnet in 40 of 65, gave a net moment to 25 of the 51 antiferromagnets, and gave moments to all 6 that have no magnetic order. Its competing phases and elements may have used any of our builds. Put on one zero, their energies agreed within 0.13 meV per atom in nine of ten, but about one magnetic run in fifty ended in another state."}, "notes": ["The moments are spins alone, and a site's is that within a sphere whose radius is about 0.4 of its atom's shortest bond.", "A label such as Te1 counts that element's sites, in the structure's order.", "The values with spin–orbit coupling rest on a further run, with no atom moved and the spins started along c. All the others leave it out.", "The polarisation is averaged over about 0.1 eV.", "Eu's filled 4f levels lie too high, and can add states of one spin at the Fermi level, so the polarisation may be far too large.", "r²SCAN puts Eu's filled 4f levels too high, which narrows the gap of a compound of divalent Eu or closes it, and its volume can be 5% too small."], "caution": "Some of these results are doubtful; see the notes after them.", "structure": {"cell": {"a": 4.461, "c": 9.821}, "sites": [["Eu", "2g", 0, 0.5, 0.2387], ["Cu", "1a", 0, 0, 0], ["Te", "1c", 0.5, 0.5, 0.5], ["Te", "1d", 0, 0, 0.5], ["Te", "2g", 0, 0.5, 0.8602]], "relaxed_in": "r²SCAN+rVV10", "starting_structure": "a calculated one from the Materials Project"}, "values": {"magnetic_order": "ferromagnetic", "kind_of_order_is_decided_in_this_method": true, "net_moment_μB_per_formula_unit": 13.44, "magnetisation_T": 0.8, "site_moments_μB": {"Eu": 6.79, "Cu": -0.04, "Te1": -0.06, "Te2": -0.06, "Te3": -0.06}, "spin_polarisation_at_fermi_level_percent": 83, "with_spin_orbit": {"sizes_of_spin_moments_μB": {"Eu": 6.75}, "net_spin_moment_μB_per_formula_unit": 13.51}, "without_it_on_the_same_k_points": {"sizes_of_spin_moments_μB": {"Eu": 6.78}, "net_spin_moment_μB_per_formula_unit": 13.49}, "list_of_orders": [{"order": "parallel spins", "energy_meV_per_magnetic_atom": 0}, {"order": "spins opposed in none of the Eu–Eu pairs at 4.47 Å, none at 5.64 Å, all at 6.01 Å and none at 6.32 Å", "energy_meV_per_magnetic_atom": 7.4}, {"order": "spins opposed in none of the Eu–Eu pairs at 4.47 Å, all at 5.64 Å, none at 6.01 Å and none at 6.32 Å", "energy_meV_per_magnetic_atom": 10.5}, {"order": "spins opposed in half of the Eu–Eu pairs at 4.47 Å, half at 5.64 Å, half at 6.01 Å and all at 6.32 Å", "energy_meV_per_magnetic_atom": 13.0}]}, "ground_state": {"method": "r²SCAN+rVV10", "program": "dft", "energy_above_hull_meV_per_atom": 0}, "notes_on_the_results": {"notes": ["By their coarse meshes of k-points, the list's energies can be several meV off.", "The pairs that Te bridges at over 140° are Eu–Te–Eu at 6.31 Å (146°).", "This is the lowest state found from seven collinear starts. The list's distances and energies, per Eu, are from rougher runs with fewer k-points, on the structure relaxed from parallel spins. With the two compared states relaxed and with the full k-points, the best other state of short period (spins opposed in none of the pairs at 4.47 Å, all at 5.64 Å, all at 6.01 Å and none at 6.32 Å) lies 14.3 meV per Eu higher. An order that turns over less often, as with two layers up and two down, or unevenly, as with one spin in four, lies closer to parallel spins, at +7.6 meV per Eu with the full k-points, but isn't counted as the best other state. At least one more order whose period is longer than the shortest in its direction lies closer too, and isn't counted either. The list leaves out further states, from +14.2 up.", "r²SCAN+rVV10 can choose the wrong magnetic order in a metal."]}}